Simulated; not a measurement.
{"formula": "YIr4Ga6", "space_group": "P-6m2", "property": "electric field gradients and quadrupole couplings", "method": {"name": "r²SCAN", "program": "dft", "known_error": "In our tests on 74 crystals, 83 quadrupole couplings of various elements lay typically 10% from the measured ones, and within 25% four times in five, though small ones can be far off."}, "notes": ["Spin–orbit coupling is left out, which can move the gradients at and beside Ir. In our tests it moved some heavy elements' by next to nothing, and Bi's in Bi₂Se₃ by over half."], "caution": "Some of these results are doubtful; see the notes after them.", "structure": {"cell": {"a": 7.353, "c": 3.843}, "sites": [["Y", "1a", 0, 0, 0], ["Ir", "1c", "1/3", "2/3", 0], ["Ir", "3k", 0.7977, 0.2023, 0.5], ["Ga", "3j", 0.5323, 0.4677, 0], ["Ga", "3k", 0.1926, 0.8074, 0.5]], "relaxed_in": "r²SCAN", "starting_structure": "a guess, made by putting other elements into a known structure and scaling its cell"}, "values": {"sites": null}, "ground_state": {"method": "r²SCAN", "program": "dft", "energy_above_hull_meV_per_atom": 43, "magnetic_order": "none"}, "notes_on_the_results": {"notes": ["The gradients are for atoms at rest. Vzz is the tensor's principal value of largest size, in 10²¹ V/m², and η its asymmetry. C_Q is the size of eQVzz/h, for ¹⁹¹Ir, which has spin 3/2 and Q = +816 mb (Stone, IAEA, INDC(NDS)-0833, 2021). A site's number counts its element's sites in the structure's order. None is given as a value, since a gradient at Ir didn't settle.", "The gradient at Ir1 didn't settle, since its Vzz of about −0.85 changes by 0.30 on a coarser mesh of k-points.", "At Ir2, Vzz = +18.9 along c and η = 0.92, so ¹⁹¹Ir has C_Q = 373 MHz and its NQR line at 211 MHz.", "By Löwdin's projections, Ir2's d orbitals hold 8.15 electrons, and dxy + dx²−y² − (dxz + dyz)/2 − dz² is −0.06, with z along the axis of Vzz. These counts move charge from anions to cations, so they compare only between sites with like neighbours, and to about 0.03 electron. A positive imbalance makes Vzz more positive, but uneven p orbitals, which aren't counted, often outweigh it.", "Vzz at other sites: Y −5.00, Ga1 −4.33, Ga2 +5.51.", "At another element's site that isn't called unsure, a coarser mesh of k-points may change the gradient by up to a quarter, or by 0.04 × 10²¹ V/m² where it is small."]}, "run_times": {"this_property": ["r²SCAN single point with electric field gradients (11 atoms, 1,377 k-points, 800 eV cutoff): 63 s on 16 vCPUs (AMD EPYC).", "r²SCAN single point with electric field gradients (11 atoms, 637 k-points, 800 eV cutoff): 1.9 min on 4 vCPUs (AMD EPYC).", "r²SCAN single point (11 atoms, 637 k-points): 40 s on 4 vCPUs (AMD EPYC).", "Together these used 27 vCPU-minutes."]}}